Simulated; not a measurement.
{"formula": "BaAu2GeTe2S2", "space_group": "C2", "property": "dielectric response", "method": {"name": "r²SCAN perturbation theory for the field, and r²SCAN+rVV10 finite displacements for the vibrations, at 0 K", "program": "dft", "known_error": "In our tests against measurements, in r²SCAN, electronic permittivities over 5, in transition metals' compounds, were typically 16% too high (12 crystals)."}, "notes": ["In our tests on crystals that have gaps under 1.5 eV and no Pb or Bi, the electronic permittivity was up to 40% off.", "The indices and the reflectance, at normal incidence, hold well below the gap and above the vibrations, and the polarisability is by Clausius and Mossotti's relation. A single permittivity is a mean over directions, and the single index and the reflectance follow from the mean electronic permittivity. The principal indices are listed lowest first, and the birefringence is their spread.", "Tensors have x along a and y in the plane of a and b, and a Born tensor is that of the atom at its site's listed position, with a row for each direction of the field. An element's sites are numbered in the structure's order.", "The listed frequencies are harmonic, at Γ and transverse, with each degenerate set given once. Stability away from Γ wasn't calculated.", "The values leave out spin–orbit coupling.", "The remaining notes are on the crystal's structure and ground state.", "Without spin–orbit coupling, a narrow gap in r²SCAN+rVV10 of a compound of Sb, Te, Hg or Tl can be too wide as well as too narrow."], "caution": "Some of these results are doubtful; see the notes after them.", "structure": {"cell": {"a": 10.332, "b": 8.424, "c": 6.775, "beta": 127.82}, "sites": [["Ba", "2a", 0, 0, 0], ["Au", "2b", 0, 0.3296, 0.5], ["Au", "2b", 0, 0.6792, 0.5], ["Ge", "2a", 0, 0.4719, 0], ["Te", "4c", 0.1936, 0.6567, 0.3802], ["S", "4c", 0.1536, 0.3227, 0.9394]], "relaxed_in": "r²SCAN+rVV10", "starting_structure": "a calculated one from the Open Quantum Materials Database"}, "values": {"static_permittivity": null, "electronic_permittivity": 7.94, "ionic_permittivity": null, "refractive_index": 2.82, "principal_refractive_indices": [2.644, 2.771, 3.027], "birefringence": 0.384, "reflectance_below_the_gap": 0.227, "electronic_polarisability_Å3_per_formula_unit": 38.8, "static_permittivity_tensor": null, "electronic_permittivity_tensor": [[8.88, 0, -0.59], [0, 6.99, 0], [-0.59, 0, 7.97]], "born_charges_e": [{"site": "Ba", "mean": 2.86, "tensor": [[2.54, 0, 0.5], [0, 3.34, 0], [0.35, 0, 2.71]]}, {"site": "Au1", "mean": 0.61, "tensor": [[0.6, 0, 0.08], [0, 0.17, 0], [-0.26, 0, 1.07]]}, {"site": "Au2", "mean": 0.26, "tensor": [[0.75, 0, -0.12], [0, -0.15, 0], [-0.04, 0, 0.18]]}, {"site": "Ge", "mean": 2.53, "tensor": [[1.97, 0, -0.39], [0, 2.6, 0], [-1.08, 0, 3.02]]}, {"site": "Te", "mean": -1.15, "tensor": [[-0.71, 0.4, 0.14], [0.16, -1.02, 0.22], [0.2, 0.13, -1.73]]}, {"site": "S", "mean": -1.98, "tensor": [[-2.22, 0.54, -0.17], [0.21, -1.96, 0.24], [0.32, -0.02, -1.76]]}], "infrared_active_frequencies_cm-1": [13, 29, 36, 53, 64, 70, 73, 89, 102, 110, 120, 143, 150, 171, 192, 197, 230, 281, 295, 343, 358], "permittivity_that_each_adds": null, "other_optical_frequencies_cm-1": [], "highest_polar_longitudinal_frequency_cm-1": 370}, "ground_state": {"method": "r²SCAN+rVV10", "program": "dft", "energy_above_hull_meV_per_atom": 119, "magnetic_order": "none"}, "notes_on_the_results": {"notes": ["The least direct gap is only 0.91 eV in r²SCAN+rVV10, whose gaps are usually too narrow, so the electronic permittivity and the figures that grow with it may be too large. In our tests r²SCAN's ε∞ was 7% above measurement in GaAs, but 29% in Cu₂O, whose band edge has d states.", "The static permittivity is too unsure to count as a result. A polar vibration, at 13 cm⁻¹, is too near zero to tell whether the crystal would distort, since for such a vibration a real frequency under 20 cm⁻¹ can't be told from an imaginary one. As calculated, the static permittivity would be 10.3 along b, and from 12.9 to 39.6 in the plane of a and c, with a mean of 20.9. The polar vibrations' mean frequency, weighted by what each adds and taken over inverse squares, is only roughly 15 cm⁻¹.", "The lowest optical vibration's kinetic energy is 67% Ba, 17% Au and 12% Te, and the highest one's 68% S and 32% Ge.", "The stiffness against its softest strain is too small, or too uncertain, to tell whether the structure is mechanically stable."]}, "run_times": {"this_property": ["r²SCAN+rVV10 finite-difference Γ-point phonons with their ground state, 2 runs (8 atoms): 3.6 min (100 k-points) and 7.3 min (360 k-points) on 16 vCPUs (Intel Xeon).", "r²SCAN DFPT permittivity and Born charges with their ground state (8 atoms, 100 k-points, further k-points of its own for the field's response): 55 s on 16 vCPUs (Intel Xeon).", "Together these used 3.2 vCPU-hours."]}}